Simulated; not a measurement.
{"formula": "Ca", "space_group": "Fm-3m", "property": "relaxed structure and ground state", "method": {"name": "vdW-DF3-opt2", "program": "VASP 6.6.1", "in_general": "The crystal is relaxed with density functional theory in VASP, a plane-wave PAW code, using vdW-DF3-opt2, a nonlocal van der Waals functional, with spin. DFT starts from a learned potential's guess (PET-MAD or PET-OMat) where that lies near the starting structure, and from the starting structure too where the guess goes far. A few collinear magnetic orders are tried wherever a moment survives, and the relaxation keeps the starting symmetry unless such an order lowers it. All this is at 0 K, for perfectly ordered crystals, without zero-point energy, spin–orbit coupling or a Hubbard U. VASP gives the energies, forces and stresses, and our own optimiser moves the atoms and the cell, with the stress corrected for the finite cutoff."}, "structure": {"cell": {"a": 5.44}, "sites": [["Ca", "4a", 0, 0, 0]], "relaxed_in": "vdW-DF3-opt2", "starting_structure": "a measured one from the Crystallography Open Database", "before_relaxation": {"space_group": "Fm-3m", "cell": {"a": 5.588}, "sites": [["Ca", "4a", 0, 0, 0]]}}, "values": {"volume_Å3_per_atom": 40.25, "density_g_per_cm3": 1.65, "formation_energy_eV_per_atom": 0.0, "band_gap_eV": 0.0, "magnetic_order": "none"}, "measured": ["Measured at 299 K: a = 5.588 Å (Bernstein and Smith, Acta Crystallographica, 1959; COD 9011033). The relaxed volume is 7.7% smaller."], "notes_on_the_results": {"notes": ["Relaxed Ca: space group Fm-3m, 1 atom in the primitive cell, 40.25 Å³ per atom, 1.65 g/cm³", "Neighbours: Ca has 12 Ca at 3.85 Å [cuboctahedron].", "Formation energy: 0.000 eV per atom, from fcc Ca (space group Fm-3m).", "Magnetism: no moments survive from a start with parallel spins.", "Band gap (vdW-DF3-opt2): none, so it is a metal. The density of states at the Fermi level, averaged over about 0.1 eV, is 1.46 per eV per atom."]}, "run_times": {"this_calculation": ["VASP, vdW-DF3-opt2 single point (1 atom, 5×5×5 k-mesh, spin-polarised, light settings): 24 s on 16 vCPUs (AMD EPYC).", "The learned potential PET-OMat, finite-difference Hessian to precondition DFT's relaxation, 3 runs (1 atom): 8 to 9 s each on 4 vCPUs (AMD EPYC), summing to 25 s.", "VASP, vdW-DF3-opt2 relaxation, 3 runs (1 atom): from 24 s (11×11×11 k-mesh, 3 steps) to 42 s (14×14×14 k-mesh, 3 steps) on 16 vCPUs (AMD EPYC), summing to 96 s.", "VASP, vdW-DF3-opt2 single point with band energies (1 atom, 10×10×10 k-mesh, bands at 108 k-points): 19 s on 16 vCPUs (Intel Xeon).", "Together these used 39 vCPU-minutes."]}}